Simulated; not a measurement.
{"formula": "Sr2MnWO6", "space_group": "P2_1/c", "property": "effective masses", "method": {"name": "r²SCAN+U without spin–orbit coupling or phonons, as the bare bands' conductivity masses, averaged over each edge's carriers at 300 K", "program": "The DFT code and BoltzTraP2 26.3.1"}, "notes": ["A carrier's mass is the harmonic mean over directions.", "The distance to the next band is the least at one k-point, among the states within 0.1 eV of the edge.", "Spin–orbit coupling on its heavy atoms can change the masses markedly.", "The moments are held in their order, which a real crystal may have lost at 300 K. Another order, even of nearly the same energy, can halve or double a heavy mass.", "These masses can depend strongly on the U, and with the same U two codes differed by a quarter in one of our tests. Real carriers in such a crystal may hop as small polarons, which are left out.", "The remaining notes are on the crystal's structure and ground state.", "In our tests on oxides of divalent Mn or Ni, the gap in r²SCAN with a U was mostly too narrow, by up to 1.8 eV.", "r²SCAN+U can choose the wrong magnetic order, or give one to a crystal that really has none."], "caution": "Some of these results are doubtful; see the notes after them.", "structure": {"cell": {"a": 5.679, "b": 5.694, "c": 9.819, "beta": 125.24}, "sites": [["Sr", "4e", 0.2543, 0.028, 0.7495], ["Mn", "2a", 0, 0, 0], ["W", "2d", 0.5, 0, 0.5], ["O", "4e", 0.2006, 0.0134, 0.2649], ["O", "4e", 0.2664, 0.7039, 0.0326], ["O", "4e", 0.3334, 0.2321, 0.0347]], "relaxed_in": "r²SCAN+U (U = 1.7 eV on Mn and 3 eV on W)", "starting_structure": "a measured one from the Crystallography Open Database"}, "values": {"electron_mass_mₑ": 2.7, "electron_masses_by_direction_mₑ": {"along b": 1.7, "at 4° from c": 2.9, "at 4° from the normal to the bc plane": 6.8}, "electron_density_of_states_mass_mₑ": 3.5, "effective_density_of_conduction_states_at_300_K_per_cm3": 1.7e+20, "distance_to_the_next_conduction_band_of_its_spin_eV": 0.0, "hole_mass_mₑ": 6.3, "hole_masses_by_direction_mₑ": {"at 6° from c": 3.3, "along b": 6.5, "at 6° from the normal to the bc plane": 42}, "hole_density_of_states_mass_mₑ": 7.1, "effective_density_of_valence_states_at_300_K_per_cm3": 4.8e+20, "distance_to_the_next_valence_band_of_its_spin_eV": 0.0}, "ground_state": {"method": "r²SCAN+U", "program": "dft", "energy_above_hull_meV_per_atom": 0, "magnetic_order": "antiferromagnetic"}, "notes_on_the_results": {"notes": ["The magnetic cell is twice as large as the crystal's primitive cell. That folds the bands, so the next band can be the same one, brought from another wavevector.", "The remaining notes are on the crystal's structure and ground state.", "In rougher runs, whose k-points may differ, another magnetic order has nearly the lowest one's energy, and a gap in r²SCAN+U that is about 0.4 eV narrower."], "on_the_method": {"known_error": "We have no test on magnets or on bands as narrow as its holes', whose masses depend strongly on the functional and the U, and whose real carriers often hop as small polarons."}}, "run_times": {"this_property": ["r²SCAN+U single point with band energies, 5 runs (40 atoms, 80 k-points, spin-polarised): from 1.9 min (bands at 39 k-points) to 8.9 min (bands at 320 k-points) on 16 vCPUs (AMD EPYC), summing to 22 min.", "BoltzTraP2, band interpolation and Boltzmann transport (40 atoms, 24 bands, 532 irreducible k-points): 8 s on 4 vCPUs (AMD EPYC).", "Together these used 5.9 vCPU-hours."]}}